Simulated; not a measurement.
{"formula": "CdZnSe2", "space_group": "P3m1", "property": "point defect", "of": {"defect": "interstitial H"}, "method": {"name": "r²SCAN+rVV10 supercell at one k-point, searched from several starting structures in PBEsol, corrected for its size, and set against HSE06's band edges", "program": "VASP 6.6.1, with our DFT code for the band edges and the permittivity, and pydefect 0.10.1 for the correction", "known_error": "Hydrogen's levels were 0.07 eV from measured ones on average in eight semiconductors; formation energies were 0.5 eV off for Schottky and Frenkel pairs, nearly all in halides, and a like calculation of neutral oxygen vacancies was 0.8 eV off."}, "notes": ["Charges from +1 to −1 were calculated, in a supercell of 48 atoms whose images lie 10.7 Å apart. There, at one mean-value k-point, away from Γ, VASP relaxed twelve defect structures with PBEsol, and then, with r²SCAN+rVV10, the best at each charge that the defect held. A relaxation stops, often at its first step in the second functional, once it is predicted to gain under 4 meV more in the first or 8 meV in the second, and that gain is counted. One that runs out of steps may have up to 50 meV left. The size correction (after Kumagai and Oba) uses a static permittivity of 9.5 to 9.7 by axis.", "H₂ is taken as no richer than at 1000 K and 1 bar, and all else is at 0 K.", "Only its likeliest places were calculated, so a lower one may have been missed. Only the nearest neighbours are listed, so longer bonds may be left out.", "The remaining notes are on the crystal's structure and ground state.", "The gap in r²SCAN+rVV10 is typically 20 to 30% too narrow, by our tests."], "caution": "Some of these results are doubtful; see the notes after them.", "structure": {"cell": {"a": 4.13, "c": 6.857}, "sites": [["Cd", "1a", 0, 0, 0], ["Zn", "1b", "1/3", "2/3", 0.492], ["Se", "1a", 0, 0, 0.3836], ["Se", "1b", "1/3", "2/3", 0.8476]], "relaxed_in": "r²SCAN+rVV10", "starting_structure": "a calculated one from the Open Quantum Materials Database"}, "values": {"host_band_gap_eV": 1.76, "stable_charges": [1, -1], "transition_levels": [{"charges": "+1/-1", "above_valence_band_eV": 1.39, "below_conduction_band_eV": 0.36}], "formation_energy_with_fermi_level_at_valence_band_top_eV": {"+1": 0.78, "-1": 3.57}, "formation_energy_with_fermi_level_in_mid_gap_eV": 1.66, "growth_for_these_energies": {"favours_the_defect": "most", "chemical_potentials_from_elements_at_0_K_eV": {"H": -0.71}, "in_equilibrium_with": ["H₂ gas at 1000 K and 1 bar"]}}, "ground_state": {"method": "r²SCAN+rVV10", "program": "our DFT code", "energy_above_hull_meV_per_atom": 29, "magnetic_order": "none"}, "notes_on_the_results": {"notes": ["Aligned by the mean electrostatic potential, HSE06's valence-band top lies 0.29 eV below r²SCAN+rVV10's, and its conduction-band bottom 0.26 eV above r²SCAN+rVV10's, whose gap is 1.21 eV with the supercell's settings. Unless it is said below, a deep level stays put while those edges move, so its depth changes by that edge's shift.", "The level (+1/−1) takes more than one electron at once (negative U), and there the charge 0 lies 0.27 eV higher with its electron self-trapped (and its self-interaction taken out).", "At a charge of +1, it has 1 Se at 1.45 Å, and one Zn atom has moved 0.8 Å away from it. At a charge of −1, it has 2 Zn at 1.63 to 1.76 Å, and one Zn atom has moved 0.9 Å towards it.", "These further numbers aren't settled. The distortion that traps the electron costs 1.00 eV, so that its light would peak at 0.66 eV.", "With the Fermi level at the valence-band top, the formation energy is 2.44 eV at a charge of 0. By these runs that charge is never stable.", "The remaining notes are on the crystal's structure and ground state.", "Another structure of this formula, one built by analogy in space group I-42d, lies 25 meV per atom below the crystal."]}, "run_times": {"this_property": ["Our DFT code, r²SCAN single point, 2 runs (4 atoms): 5 s (144 k-points) and 8 s (450 k-points) on 4 vCPUs (AMD EPYC).", "Our DFT code, r²SCAN single point with band energies, 2 runs (4 atoms, 144 k-points): 7 s (bands at 4 k-points) and 10 s (bands at 82 k-points) on 4 vCPUs (AMD EPYC).", "Our DFT code, HSE06 single point (4 atoms, 196 k-points): 22 s on 16 vCPUs (Intel Xeon).", "Our DFT code, r²SCAN single point with band energies (4 atoms, 240 k-points, bands at 4 k-points): 9 s on 4 vCPUs (Intel Xeon).", "Our DFT code, r²SCAN DFPT Γ-point phonons, permittivity and Born charges with their ground state (4 atoms, 288 k-points, 648-point k-mesh for the density and further k-points of its own for the field's response): 41 s on 16 vCPUs (Intel Xeon).", "pydefect, finite-size charge corrections, 15 runs: 2 to 3 s each on 4 vCPUs, summing to 33 s.", "Its runs, timed or not, include those on the perfect crystal, and any on an element, but not those behind its hull of competing phases."]}}